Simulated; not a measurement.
{"formula": "TiMnSi2", "space_group": "Pbam", "property": "electric field gradients and quadrupole couplings", "method": {"name": "r²SCAN", "program": "dft", "known_error": "In our tests on 74 crystals, none a known magnet or with a U, 83 quadrupole couplings lay typically 10% from the measured ones, but small ones can be far off, and in four salts with nearly degenerate d orbitals Fe's Mössbauer splittings were mostly 1.6 to 3 times too large."}, "notes": ["The gradients are for atoms at rest. Vzz is the tensor's principal value of largest size. A coupling is the size of eQVzz/h, for the isotope's tabulated quadrupole moment Q (Stone, IAEA, INDC(NDS)-0833, 2021). A site's number counts its element's sites in the structure's order.", "The gradients are those of the magnetic state, whose order, uneven filling of the orbitals or slight distortion can give a site a gradient or an asymmetry that the structure's symmetry forbids. Where it makes a site's atoms differ, the largest is given. An NQR line leaves out the hyperfine field of that order, which would split it.", "The remaining notes are on the crystal's structure and ground state.", "r²SCAN can give a metal moments that are too large, or that the real one lacks, and can choose the wrong order."], "caution": "Some of these results are doubtful; see the notes after them.", "structure": {"cell": {"a": 8.632, "b": 9.464, "c": 7.739}, "sites": [["Ti", "4g", 0.1683, 0.1802, 0], ["Ti", "8i", 0.1712, 0.4538, 0.2407], ["Mn", "4e", 0, 0, 0.2433], ["Mn", "8i", 0.0847, 0.7481, 0.2469], ["Si", "4g", 0.0385, 0.6198, 0], ["Si", "4g", 0.1292, 0.8972, 0], ["Si", "4h", 0.0411, 0.6232, 0.5], ["Si", "4h", 0.1223, 0.902, 0.5], ["Si", "8i", 0.1677, 0.1824, 0.3475]], "relaxed_in": "r²SCAN", "starting_structure": "a calculated one from the Materials Project"}, "values": {"sites": {"Ti1": {"Vzz_1e21_V_per_m2": -1.12, "asymmetry": 0.87, "isotope": "49Ti", "quadrupole_coupling_size_MHz": 6.71, "highest_NQR_line_MHz": 1.32}, "Ti2": {"Vzz_1e21_V_per_m2": 3.76, "asymmetry": 0.11, "isotope": "49Ti", "quadrupole_coupling_size_MHz": 22.4, "highest_NQR_line_MHz": 4.8}, "Mn1": {"Vzz_1e21_V_per_m2": -3.06, "asymmetry": 0.12, "Vzz_axis": "towards a neighbouring Mn", "isotope": "55Mn", "quadrupole_coupling_size_MHz": 24.4, "highest_NQR_line_MHz": 7.29}, "Mn2": {"Vzz_1e21_V_per_m2": 1.52, "asymmetry": 0.75, "Vzz_axis": "at 63° to its shortest bond (to Si)", "isotope": "55Mn", "quadrupole_coupling_size_MHz": 12.1, "highest_NQR_line_MHz": 3.33}, "Si1": {"Vzz_1e21_V_per_m2": -3.1, "asymmetry": 0.6}, "Si2": {"Vzz_1e21_V_per_m2": -3.78, "asymmetry": 0.27}, "Si3": {"Vzz_1e21_V_per_m2": -5.77, "asymmetry": 0.8}, "Si4": {"Vzz_1e21_V_per_m2": -5.96, "asymmetry": 0.16}, "Si5": {"Vzz_1e21_V_per_m2": 2.72, "asymmetry": 0.7}}}, "ground_state": {"method": "r²SCAN", "program": "dft", "energy_above_hull_meV_per_atom": 0, "magnetic_order": "antiferromagnetic"}, "notes_on_the_results": {"notes": ["By Löwdin's projections, Mn1's d orbitals hold 6.03 electrons, and dxy + dx²−y² − (dxz + dyz)/2 − dz² is +0.04, with z along the axis of Vzz; Mn2's d orbitals hold 6.08 electrons, and dxy + dx²−y² − (dxz + dyz)/2 − dz² is +0.07, with z along the axis of Vzz. These counts move charge from anions to cations, so they compare only between sites with like neighbours, and to about 0.03 electron. A positive imbalance makes Vzz more positive, but uneven p orbitals, which aren't counted, often outweigh it.", "At Ti1, Ti2, Si1, Si2, Si3, Si4 and Si5, a coarser mesh of k-points may change the gradient by up to a quarter, or by 0.04 × 10²¹ V/m² where it is small.", "Where the asymmetry is near 1, Vzz's sign and axis say little."]}, "run_times": {"this_property": ["r²SCAN single point with electric field gradients, 2 runs (48 atoms, spin-polarised): 4.0 min (96 k-points) and 8.8 min (160 k-points) on 16 vCPUs (AMD EPYC).", "r²SCAN single point (48 atoms, 160 k-points, spin-polarised): 7.8 min on 16 vCPUs (AMD EPYC).", "Together these used 5.5 vCPU-hours."]}}